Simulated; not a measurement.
{"formula": "ZrSnO4", "space_group": "I-4m2", "property": "Seebeck coefficient against doping and temperature", "of": {"carriers": "holes"}, "method": {"name": "Boltzmann equation at a constant relaxation time, on HSE06's bands with spin–orbit coupling", "program": "The DFT code and BoltzTraP2 26.3.1", "known_error": "In our only tests with gaps over 1 eV in r²SCAN, on three oxides and TiCoSb, whose gaps reach 2.2 eV, it fell short of all 14 measured coefficients, typically by a third. Our tests had bands that were fitted to HSE06's levels at fewer k-points."}, "notes": ["Each mass is that of one parabolic band with as many holes and the same conductivity or Seebeck coefficient.", "The values without an axis are for grains of all orientations side by side.", "While one sign of carrier conducts, the coefficient depends on how the relaxation time changes with energy, and not on its length. The second set of values has scattering in proportion to the density of states, which in doped crystals missed measurements by more, nearly always falling short, and sometimes had the wrong sign.", "Doping only moves the Fermi level in the static crystal's bands, which is crude at 10²¹ per cm³. Phonon drag and polarons are left out, and whether the crystal can be so doped or so heated isn't calculated.", "The remaining notes are on the crystal's structure and ground state.", "The gap in r²SCAN is typically 20 to 30% too narrow, by our tests."], "caution": "Some of these results are doubtful; see the notes after them.", "values": {"net_doping_per_cm3": [1e+18, 1e+19, 1e+20, 1e+21], "seebeck_coefficient_microvolt_per_K": {"300 K": [700, 502, 308, 149], "600 K": [850, 652, 455, 271], "900 K": [912, 714, 516, 321]}, "seebeck_coefficient_with_scattering_by_density_of_states_microvolt_per_K": {"300 K": [617, 419, 228, 62], "600 K": [742, 544, 347, 167], "900 K": [829, 631, 434, 246]}, "seebeck_coefficient_by_axis_microvolt_per_K": {"a": {"300 K": [704, 506, 311, 151], "600 K": [852, 654, 458, 273], "900 K": [914, 715, 517, 323]}, "c": {"300 K": [681, 483, 291, 138], "600 K": [832, 634, 437, 255], "900 K": [898, 700, 502, 308]}}, "conductivity_over_relaxation_time_1e18_per_ohm_m_s": {"300 K": [0.0077, 0.077, 0.75, 6.1], "600 K": [0.0057, 0.057, 0.56, 5.4], "900 K": [0.005, 0.05, 0.5, 4.9]}, "conductivity_over_relaxation_time_by_axis_1e18_per_ohm_m_s": {"a": {"300 K": [0.0098, 0.097, 0.95, 7.9], "600 K": [0.0074, 0.074, 0.73, 7.0], "900 K": [0.0066, 0.066, 0.66, 6.5]}, "c": {"300 K": [0.0036, 0.035, 0.34, 2.5], "600 K": [0.0023, 0.023, 0.22, 2.1], "900 K": [0.0019, 0.019, 0.18, 1.8]}}, "fermi_level_below_the_valence_band_top_eV": {"300 K": [-0.14, -0.08, -0.02, 0.06], "600 K": [-0.36, -0.24, -0.12, 0.0], "900 K": [-0.61, -0.43, -0.25, -0.07]}, "conductivity_mass_in_electron_masses": {"300 K": [3.7, 3.7, 3.8, 4.6], "600 K": [5.0, 5.0, 5.0, 5.3], "900 K": [5.6, 5.6, 5.6, 5.7]}, "seebeck_mass_in_electron_masses": {"300 K": [5.0, 5.0, 5.0, 6.0], "600 K": [7.9, 7.9, 8.0, 8.7], "900 K": [8.5, 8.5, 8.5, 8.6]}, "highest_power_factor_over_relaxation_time_1e10_W_per_m_K2_s": {"300 K": 14, "600 K": 39, "900 K": 51}, "doping_at_that_power_factor_per_cm3": {"300 K": 1e+21, "600 K": 1e+21, "900 K": 1e+21}, "seebeck_coefficient_at_that_power_factor_microvolt_per_K": {"300 K": 149, "600 K": 271, "900 K": 321}, "gap_of_these_bands_eV": 4.95}, "structure": {"cell": {"a": 3.969, "c": 10.718}, "sites": [["Zr", "2a", 0, 0, 0], ["Sn", "2c", 0, 0.5, 0.25], ["O", "4e", 0, 0, 0.2027], ["O", "4f", 0, 0.5, 0.0541]], "relaxed_in": "r²SCAN", "starting_structure": "a calculated one from the Alexandria database"}, "ground_state": {"method": "r²SCAN", "program": "dft", "energy_above_hull_meV_per_atom": 86, "magnetic_order": "none"}, "notes_on_the_results": {"notes": ["HSE06's levels were calculated at every k-point. A rough fit to them, from r²SCAN's bands, served only to choose the first of those k-points.", "The bands have a gap of 4.95 eV, against a gap of 3.92 eV in r²SCAN with spin–orbit coupling.", "Within 0.3 eV of their top, the valence bands have maxima at the zone-boundary point k = (0.5, 0.5, 0.5) (2 valleys), at a point near k = (0.53, 0.19, 0.01) (8 valleys, in one spin–orbit branch, 0.12 eV lower), at the zone-boundary point k = (0.5, 0.5, 0.5) (2 valleys, 0.12 eV lower), at the zone-boundary point k = (0, 0, 1) (one valley, shared by 2 bands, 0.14 eV lower) and further off at other points. Here k is in the reciprocal axes of the conventional cell. Valleys with a barrier of under 15 meV between them count as one. Where the coupling parts the spins, a valley that is named for a point may lie beside it. Where two bands cross, the interpolation can make the crossing look like a valley.", "The sums count the calculated bands' states within 1.2 eV of the band edges, with BoltzTraP2's limit on the Fermi function's argument (fd._FD_XMAX) set to 60. For the second set, our script finds the mean squared velocity at each energy in bins of 0.005 meV, on up to eight randomly shifted k-meshes.", "BoltzTraP2 interpolated the bands from 176 k-points that symmetry leaves distinct, and misses further points near the edges by about 2 meV. As a check, the sums were repeated with those further points in the interpolation, with other random shifts. That changes the given tables of Seebeck coefficients and conductivities by 2% or less, with a coefficient's size taken as at least 86 μV/K and at most 500.", "The highest power factor is sought among the dopings of 10¹⁷ to 10²¹ per cm³ that give the coefficient the carriers' own sign, and leave the Fermi level within 0.5 eV of the gap. At 300, 600 and 900 K it is still rising at one of those limits.", "The remaining notes are on the crystal's structure and ground state.", "Another structure of this formula, one from Alexandria in space group Cmmm, lies 44 meV per atom below the crystal."]}, "run_times": {"this_property": ["r²SCAN+SOC single point with band energies, 4 runs (6 atoms, 128 k-points): from 9 s (bands at 16 k-points) to 17 s (bands at 60 k-points) on 4 vCPUs (AMD EPYC), summing to 49 s.", "r²SCAN+SOC single point with band energies (6 atoms, 128 k-points, bands at 107 k-points): 11 s on 16 vCPUs (AMD EPYC).", "Gaussian-process model of a hybrid's correction to the bands, 4 runs: 1 to 3 s each on 4 vCPUs (AMD EPYC), summing to 9 s.", "HSE06+SOC single point with band energies, 3 runs (6 atoms, 75 k-points, light settings): from 37 s to 41 s (both of those: bands at 20 k-points) on 16 vCPUs (AMD EPYC), summing to 1.9 min.", "HSE06+SOC single point with band energies, 2 runs (6 atoms, 75 k-points, light settings): 3.2 min (bands at 22 k-points) and 12 min (bands at 194 k-points) on 16 vCPUs (Intel Xeon).", "BoltzTraP2, band interpolation and Boltzmann transport, 2 runs (6 atoms, 14 bands): 35 s (176 irreducible k-points) and 48 s (216 irreducible k-points) on 4 vCPUs (AMD EPYC).", "BoltzTraP2, band interpolation and search for valleys (6 atoms, 14 bands, 176 irreducible k-points): 6 s on 4 vCPUs (AMD EPYC).", "Together these used 4.7 vCPU-hours."]}}